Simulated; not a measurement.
{"formula": "Na2Zn(CO3)2", "space_group": "R-3", "property": "band gap", "method": {"name": "HSE06, without phonons or spin–orbit coupling, but for the values that name the coupling", "program": "dft", "known_error": "In our tests on crystals other than halides to which it gave 4 to 6 eV, HSE06 missed 14 measured band gaps by 0.4 eV on average, nearly always too narrow, and 28 edges of absorption by as much, either way."}, "notes": ["Coordinates of k are in the reciprocal axes of the conventional cell."], "values": {"band_gap_eV": 5.74, "gap_type": "indirect", "valence_top_at": "zone-boundary point k = (0, 0.5, 1)", "conduction_bottom_at": "Γ", "least_direct_gap_eV": 6.37, "least_direct_gap_at": "Γ", "band_gap_with_spin_orbit_eV": 5.74}, "structure": {"cell": {"a": 4.918, "c": 16.318}, "sites": [["Na", "6c", 0, 0, 0.1938], ["Zn", "3a", 0, 0, 0], ["C", "6c", 0, 0, 0.4094], ["O", "18f", 0.0462, 0.441, 0.2554]], "relaxed_in": "r²SCAN", "starting_structure": "a calculated one, made by putting other elements into a structure from the Materials Project or the Crystallography Open Database and relaxing it with the learned potential PET-OMat"}, "ground_state": {"method": "r²SCAN", "program": "dft", "energy_above_hull_meV_per_atom": 2, "band_gap_eV": 4.39, "magnetic_order": "none"}, "notes_on_the_results": {"notes": ["Spin–orbit coupling doesn't change the gap in r²SCAN on this structure, and so is taken not to change HSE06's."]}, "run_times": {"this_property": ["HSE06 single point with band energies (11 atoms, 4×4×4 k-mesh, bands at 1 k-point): 8 s on 16 vCPUs (AMD EPYC).", "r²SCAN+SOC single point with band energies (11 atoms, 98 k-points, with a search for the band edges over many further k-points): 5 s on 16 vCPUs (AMD EPYC).", "Together these used 3.5 vCPU-minutes.", "Of these, the runs added for a study of the band edges with spin–orbit coupling (methods run: r²SCAN+SOC) used 80 vCPU-seconds.", "A calculation may also rest on runs that weren't added for it."]}}